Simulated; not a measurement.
{"formula": "Sc4IrAu2", "space_group": "R-3m", "property": "Mössbauer parameters", "of": {"nucleus": "193Ir"}, "method": {"name": "r²SCAN", "program": "dft", "known_error": "These runs use's own PAW data, which differ from the ground state's."}, "notes": ["Spin–orbit coupling is left out, which can move the gradients at and beside Ir and Au. In our tests it moved some heavy elements' by next to nothing, and Bi's in Bi₂Se₃ by over half."], "values": {"sites": {"Ir": {"isomer_shift_mm_per_s": 1.62, "quadrupole_splitting_mm_per_s": 0.39, "Vzz_1e21_V_per_m2": 2.53, "asymmetry": 0, "Vzz_axis": "along c (towards a neighbouring Sc)"}}}, "structure": {"cell": {"a": 4.656, "c": 22.795}, "sites": [["Sc", "6c", 0, 0, 0.124], ["Sc", "6c", 0, 0, 0.3742], ["Ir", "3a", 0, 0, 0], ["Au", "6c", 0, 0, 0.2491]], "relaxed_in": "r²SCAN", "starting_structure": "a calculated one from the Alexandria database"}, "ground_state": {"method": "r²SCAN", "program": "dft", "energy_above_hull_meV_per_atom": 90, "magnetic_order": "none"}, "notes_on_the_results": {"notes": ["The parameters are for atoms at rest. Velocities are for the γ ray of 73 keV. The splitting has the sign of eQVzz, for the ground level's tabulated quadrupole moment Q of +751 mb (Stone, IAEA, INDC(NDS)-0833, 2021).", "By Löwdin's projections in the DFT code, Ir's d orbitals hold 8.15 electrons, and dxy + dx²−y² − (dxz + dyz)/2 − dz² is +0.02, with z along the axis of Vzz. These counts move charge from anions to cations, so they compare only between sites with like neighbours, and to about 0.03 electron. A positive imbalance makes Vzz more positive, but uneven p orbitals, which aren't counted, often outweigh it.", "The isomer shift is against Ir metal, from the density at the nucleus by a straight line that is fitted to the measured shifts of 7 sites. So few sites make the known error itself unsure, and five of them are complex ions, which we calculated in salts of our own choice."]}, "run_times": {"this_property": ["r²SCAN single point with electric field gradients (7 atoms, 2,916 k-points): 86 s on 4 vCPUs (Intel Xeon).", "r²SCAN single point with electric field gradients on a coarser k-mesh as a check (7 atoms, 1,372 k-points): 40 s on 4 vCPUs (Intel Xeon).", "r²SCAN single point (7 atoms, 784 k-points): 48 s on 4 vCPUs (Intel Xeon).", "Together these used 12 vCPU-minutes."]}}